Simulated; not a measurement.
{"formula": "CsPb(CO3)F", "space_group": "P-6m2", "property": "orbital make-up of the electronic states", "method": {"name": "r²SCAN, with Löwdin's projections of the states", "program": "our DFT code", "known_error": "In our tests on 61 crystals, our DFT code and VASP agreed within 0.05 eV on a centre and 1 point on a share nine times in ten, but another choice of orbitals often changes a share by 10 to 60% of itself, and typically moves a centre by 0.1 eV, or by 0.3 for an early metal's d and 0.7 for a metal's p."}, "notes": ["Our DFT code projects the states on free atoms' orbitals, made orthogonal by Löwdin's method, and our own script averages over energy, so counts and shares are approximate.", "A shell's centre is the mean energy of the middle 80% of its filled states, over all its element's atoms, and its marks are the means around their 10% and 90% points. Its count includes its share of the bonds, so a formally empty shell has one too.", "What a shell has below the lowest energy that is counted, as in the 2s bands of N, O and F, is left out, so its count can be short.", "Energies are from the valence-band top, and states are counted down to −12 eV, or −17 for Cs 5p and Pb 6s. A shell may have gaps between its marks, so its centre is a mean and needn't be a level. Weight in a distant band can pull a mark far out, and the centre too.", "The shares of the highest filled and the lowest empty state are means over any states that are degenerate with them. Those within 0.3 eV can differ, since a flatter band nearby can outweigh that state.", "The rest of the states lies in shells that aren't named, such as most elements' outer s, or in no orbital, as between the atoms. Most metals' empty p shells aren't projected on, so their neighbours' counts and shares take in part of that weight.", "The empty d shell of Cs isn't projected on, so the other atoms' shares take in part of that weight.", "These states are calculated without spin–orbit coupling, which would split Cs 5p and Pb 6p.", "The remaining notes are on the crystal's structure and ground state.", "The gap in r²SCAN is typically 20 to 30% too narrow, by our tests.", "With spin–orbit coupling a gap in r²SCAN is usually too narrow, so it needn't be nearer the real one than the gap without."], "values": {"filled_shells": {"Cs 5p": {"electrons_per_atom": 5.9, "centre_eV": -6.53, "lower_mark_eV": -7.2, "upper_mark_eV": -5.1}, "Pb 6s": {"electrons_per_atom": 1.9, "centre_eV": -5.53, "lower_mark_eV": -7.9, "upper_mark_eV": -0.7}, "Pb 6p": {"electrons_per_atom": 0.8, "centre_eV": -3.52, "lower_mark_eV": -7.3, "upper_mark_eV": -1.3}, "C 2p": {"electrons_per_atom": 1.4, "centre_eV": -5.84, "lower_mark_eV": -6.9, "upper_mark_eV": -5.3}, "O 2p": {"electrons_per_atom": 4.8, "centre_eV": -3.17, "lower_mark_eV": -7.1, "upper_mark_eV": -0.7}, "F 2p": {"electrons_per_atom": 5.7, "centre_eV": -2.98, "lower_mark_eV": -4.5, "upper_mark_eV": -2.3}}, "shares_within_0.3_eV_of_the_valence_band_top_percent": {"O 2p": 54, "Pb 6s": 28, "F 2p": 16, "Pb 6p": 1, "the rest": 1}, "shares_within_0.3_eV_of_the_conduction_band_bottom_percent": {"Pb 6p": 73, "C 2p": 4, "O 2p": 1, "F 2p": 1, "the rest": 20}, "shares_of_the_highest_filled_state_percent": {"O 2p": 51, "Pb 6s": 30, "F 2p": 18, "the rest": 1}, "shares_of_the_lowest_empty_state_percent": {"Pb 6p": 67, "C 2p": 7, "the rest": 26}}, "structure": {"cell": {"a": 5.414, "c": 4.985}, "sites": [["Cs", "1a", 0, 0, 0], ["Pb", "1d", "1/3", "2/3", 0.5], ["C", "1f", "2/3", "1/3", 0.5], ["O", "3k", 0.8041, 0.1959, 0.5], ["F", "1c", "1/3", "2/3", 0]], "relaxed_in": "r²SCAN", "starting_structure": "a measured one from the Crystallography Open Database"}, "ground_state": {"method": "r²SCAN", "program": "our DFT code", "energy_above_hull_meV_per_atom": 0, "magnetic_order": "none"}, "notes_on_the_results": {"notes": ["The highest energy at which Cs 5p holds most of the states is −6.33 eV, with no empty range between that and the next filled states."]}, "run_times": {"this_property": ["Our DFT code, r²SCAN single point with density of states (7 atoms, 180 k-points, 1,584-point k-mesh for the density of states): 47 s on 4 vCPUs (Intel Xeon)."]}}